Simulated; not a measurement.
{"property": "XPS core-level shifts at a defect", "host": "germanium", "formula": "Ge", "space_group": "Fd-3m", "defect": "P on a site of Ge next to Sb on a site of Ge", "symbol": "P_Ge–Sb_Ge(0)", "charge": 0, "series": ["Core-level shifts of P in germanium", "Core-level shifts of Sb in germanium", "Core-level shifts of the host's atoms around a guest on a site of Ge next to Sb on a site of Ge in germanium"], "method": "Every value is calculated by DFT, and not measured, in the plane-wave PAW program VASP 6.6.1. The cell has 216 sites, on the measured lattice (at 298 K, doi:10.1107/S0021889875010965), with one mean-value k-point, a cutoff of 410 eV, a finer grid for the density than usual and the PAW files Ge_GW, P_GW and Sb_d_GW. The Ge that gets a hole has Ge_d_GW instead, whose d shell is in the valence, both with the hole and without, but not in the relaxation or the table of atoms. The start is the lowest state of this charge in an earlier search of many sites, shapes and spins, in r²SCAN and HSE06. Its relaxation is in the meta-GGA r²SCAN, as a closed shell. That state's bonds, charges and core levels are used to choose at most three atoms, within 5.5 Å of the defect. On that structure, r²SCAN, the screened hybrid HSE06 and the GGA PBEsol give each one's binding energy as the difference of two total energies (ΔSCF), without and with a whole core hole. Its electron leaves the cell, the valence electrons relax, and the atoms and the other core electrons are held. The hole has no spin, and there is no spin–orbit coupling. Such an energy holds a constant of the PAW file, so only its shift is given, from a reference in the same supercell. Our own code aligns each cell with the perfect one by its far atoms' core levels, and takes out the potential of a charged defect's images, as Kumagai and Oba's point charges (Phys. Rev. B 89, 195205) in the crystal's calculated static permittivity. Bader charges are from critic2, with the smooth valence density summed in the whole density's basins, so they can differ from all-electron ones. The warm-ups start from neutral atoms' density, which in a charged cell draws a harmless warning from VASP's mixer (BRMIX).", "definitions": "A positive shift is to a higher binding energy. It's that between two peaks of one sample, with one Fermi level, in the limit of few defects. A defect that moves the Fermi level also moves all the peaks together, which isn't counted. A charged defect's own potential is counted, with no screening by free carriers or by a nearby defect of the other sign. The initial-state part is from the Kohn–Sham core level in the ground state, and the screening part is the rest, which is negative where the electrons screen the hole better than at the reference. The final state is the one that an SCF with a closed shell reached, and there are no satellites, widths or intensities. Few atoms lie beside a dilute defect, so a shift doesn't show that its peak could be seen. A small v is a vacancy.", "lab_check": "This method missed its lab check, whose mark was a mean miss of 25%. On 36 shifts of a host's atom with one or two known bonds changed, r²SCAN's mean miss was 0.63 eV, or 56% of the measured shifts' mean size (59% in HSE06 and 52% in PBEsol). Of the 34 that were measured at 0.3 eV or more, it gave 33 the right sign and 1 almost no shift, but it gave the smaller shift of Si–H in silicon the wrong sign. All are lines of O, C, Si, Ge or As, so no metal's line was checked, and none was measured at a lone defect in a bulk crystal. They are of the same bond at a surface, at an interface or in a film, where its strain, screening and charge differ. Our shift was too large in 13 of the 14 where our defect was charged (mostly O–H), and too small in 15 of the 22 where it was neutral. On 6 shifts between two forms of a guest, mostly in heavily doped or implanted samples, r²SCAN's mean miss was 2.55 eV (89%), with every sign right. Most of that miss is from two shifts in SiO₂ between forms of opposite charge, which it made about 2.5 times too large.", "known_error": "In our tests in r²SCAN, a cell about twice as large moved 35 shifts at 16 charged defects by a mean 0.02 eV (1.5% of their mean size) and at most 0.08, and 12 shifts at 6 neutral ones by a mean 0.04 eV (6%) and at most 0.15, at a deep defect in silicon. A cutoff of 600 eV with harder PAW files for the light elements moved 20 shifts by a mean 0.01 eV (0.7%). Like atoms' core levels in the perfect cells differ by up to 0.04 eV, and mostly by under 0.01, so a shift of under 0.1 eV means little. Searching 61 defects again, with three times the random moves, found a lower state at 7 of their 183 stable charges (4%).", "notes": ["With one k-point, atoms that should be alike beside a deep defect in silicon can differ in their places and shifts, and the most shifted of them is the one given. This host's narrow gap probably gives it the same error.", "In our tests on a few gas molecules, the frozen core of this PAW file for P made P 2p shifts about 8% larger than all-electron ΔSCF's in PySCF."], "lines": [{"line": "P 2p", "atom": "P1", "which": "the defect's own P", "neighbours_in_r²SCAN": "3 Ge at 2.34 to 2.35 Å", "Bader_charge_in_r²SCAN_e": -0.6, "against": "the line of P_Ge(+1) in the same crystal", "note": "With the hole in the reference the lowest empty level lies only 0.19 eV in PBEsol above the highest filled one, at this k-point. So some charge may have fallen towards that hole, or another final state may lie close by, and this shift is less sure.", "shift_eV": {"r²SCAN": -1.44, "HSE06": -1.45, "PBEsol": -1.26}, "agreement_between_methods": "The three methods agree on the sign. They span 0.19 eV, or 14% of their mean size.", "parts_in_r²SCAN_eV": {"initial_state": -1.39, "screening": -0.05}, "alignment_and_images_included_in_r²SCAN_eV": -0.13, "reference_sites_in_r²SCAN": [{"neighbours": "4 Ge at 2.42 Å", "Bader_charge_e": -0.59}]}, {"line": "Sb 3d", "atom": "Sb2", "which": "the defect's own Sb", "neighbours_in_r²SCAN": "3 Ge at 2.62 to 2.63 Å", "Bader_charge_in_r²SCAN_e": 0.05, "against": "the line of Sb_Ge(+1) in the same crystal", "shift_eV": {"r²SCAN": -0.94, "HSE06": -0.93, "PBEsol": -0.83}, "agreement_between_methods": "The three methods agree on the sign. They span 0.11 eV, or 12% of their mean size.", "parts_in_r²SCAN_eV": {"initial_state": -0.97, "screening": 0.03}, "alignment_and_images_included_in_r²SCAN_eV": -0.15, "reference_sites_in_r²SCAN": [{"neighbours": "4 Ge at 2.62 to 2.63 Å", "Bader_charge_e": -0.01}]}, {"line": "Ge 2p", "atom": "Ge3", "which": "the Ge whose bonds the defect changes most, or one of several such, which is on or near a site of its own, 2.3 Å from the nearest part of the defect", "neighbours_in_r²SCAN": "1 P at 2.34 Å and 3 Ge at 2.45 to 2.46 Å", "Bader_charge_in_r²SCAN_e": 0.16, "against": "the line of Ge in the perfect crystal", "shift_eV": {"r²SCAN": 0.11, "HSE06": 0.12, "PBEsol": 0.1}, "agreement_between_methods": "The three methods don't settle the sign, as at least one is within 0.1 eV of zero. They span 0.02 eV, or 18% of their mean size.", "parts_in_r²SCAN_eV": {"initial_state": 0.12, "screening": -0.01}, "alignment_and_images_included_in_r²SCAN_eV": 0.03, "reference_sites_in_r²SCAN": [{"neighbours": "4 Ge at 2.45 Å", "Bader_charge_e": 0.0}]}], "structure_in_r²SCAN": {"shape": "One P lies between the sites, with 3 Ge at 2.34 to 2.35 Å. One Sb lies on a 4-fold site of Ge, with 3 Ge at 2.62 to 2.63 Å. A 4-fold site of Ge is empty, 1.22 Å from the P and 2.17 Å from the Sb. Those two atoms are 3.38 Å apart.", "largest_force_eV_per_Å": 0.02, "triplet_above_the_closed_shell_at_this_structure_and_k_point_eV": 0.69, "nearest_and_most_shifted_atoms": {"columns": "atom, x, y and z (Å from the defect's middle), Bader charge (e), and initial-state shift (eV; Ge 2p, P 2p and Sb 3d) from its own site in the perfect crystal, or for one of the defect's own atoms from its reference. The initial-state shifts of Ge are rough here, with the d shell frozen, which has moved them by up to 0.6 eV, or more than their size", "rows": ["P1 0.891 -0.883 0.883 -0.60 -1.39", "Sb2 -1.075 1.065 -1.065 +0.05 -0.97", "Ge3 1.636 -1.634 -1.209 +0.16 +0.12", "Ge4 1.636 1.209 1.635 +0.16 +0.12", "Ge5 -1.206 -1.629 1.629 +0.15 +0.12", "Ge6 -2.704 -0.172 -2.708 -0.03 +0.01", "Ge7 -2.704 2.708 0.172 -0.03 +0.01", "Ge8 0.175 2.703 -2.703 -0.03 +0.02", "Ge9 3.062 -3.061 0.176 +0.03 -0.14", "Ge10 3.062 -0.176 3.062 +0.03 -0.14", "Ge11 0.176 -3.060 3.060 +0.03 -0.13", "Ge12 4.425 -1.608 1.609 +0.01 -0.03", "Ge13 1.608 -1.611 4.428 +0.01 -0.04", "Ge14 1.608 -4.428 1.611 +0.01 -0.04", "Ge15 -2.628 -2.987 0.150 +0.00 +0.09", "Ge16 -2.628 -0.150 2.987 +0.00 +0.09", "Ge17 4.469 -4.471 -1.225 -0.02 -0.14", "Ge18 4.469 1.225 4.472 -0.02 -0.14", "Ge19 -1.226 -4.468 4.467 -0.01 -0.14"]}, "references": {"P_Ge(+1)": "One P lies on a 4-fold site of Ge, with 4 Ge at 2.42 Å.", "Sb_Ge(+1)": "One Sb lies on a 4-fold site of Ge, with 4 Ge at 2.62 to 2.63 Å."}, "primitive_cell_Å": ["0.0000 2.8289 -2.8289", "-2.8285 -2.8288 0.0000", "0.0000 2.8289 2.8289"], "supercell_matrix": [[3, 6, 3], [3, 0, 3], [3, 0, -3]], "nearest_image_Å": 17}, "run_times": ["r²SCAN relaxation in VASP, with core levels and a triplet's single point, 3 runs (216 atoms): 1,242 to 1,957 s each on 16 vCPUs (AMD EPYC, Intel Xeon).", "r²SCAN relaxation of the perfect cell in VASP, with core levels (216 atoms): 403 s on 16 vCPUs (AMD EPYC).", "r²SCAN single point in VASP, and its Bader charges in critic2, 4 runs (216 atoms): 751 to 1,223 s each on 16 vCPUs (AMD EPYC).", "r²SCAN single points without a core hole and with each, in VASP, from a semilocal warm-up, 5 runs (216 atoms): 804 to 1,420 s each on 16 vCPUs (AMD EPYC, Intel Xeon).", "HSE06 single point without a core hole, in VASP, from a semilocal warm-up, 6 runs (216 atoms): 1,335 to 2,631 s each on 16 vCPUs (AMD EPYC, Intel Xeon).", "HSE06 single point with a core hole, in VASP, from a semilocal warm-up, 6 runs (216 atoms): 1,588 to 2,878 s each on 16 vCPUs (AMD EPYC, Intel Xeon).", "PBEsol single points without a core hole and with each, in VASP, from a semilocal warm-up, 5 runs (216 atoms): 379 to 1,052 s each on 16 vCPUs (AMD EPYC).", "PBEsol single point without a core hole, in VASP, from a semilocal warm-up (216 atoms): 180 s on 16 vCPUs (AMD EPYC)."]}